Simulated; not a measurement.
{"formula": "Fe2CoRuSb8", "space_group": "P2/m", "property": "Mössbauer parameters", "of": {"nucleus": "99Ru"}, "method": {"name": "r²SCAN", "program": "dft", "known_error": "In our tests its isomer shifts missed 11 measured ones by 0.06 mm/s on average, of a range of 1.9."}, "notes": ["The parameters are for atoms at rest. Velocities are for the γ ray of 89.4 keV. The coupling is eQVzz, for the excited level's tabulated quadrupole moment Q of +231 mb (Stone, IAEA, INDC(NDS)-0833, 2021).", "The hyperfine field rests on the calculated magnetic order, leaves out its orbital and dipolar parts, which can be as large, and isn't given as a value. In our tests on two oxides, with parallel spins, it was 0.9 and 2.9 times the measured one.", "The isomer shift is against Ru metal, from the density at the nucleus by a straight line that is fitted to the measured shifts of 11 sites. Four of those are complex ions, which we calculated in salts of our own choice. We haven't compared this nucleus's calculated couplings with measured ones.", "Spin–orbit coupling is left out, which can move the gradients at and beside Sb. In our tests it moved some heavy elements' by next to nothing, and Bi's in Bi₂Se₃ by over half.", "The gradients are those of the magnetic state, whose order, uneven filling of the orbitals or slight distortion can give a site a gradient or an asymmetry that the structure's symmetry forbids.", "The remaining notes are on the crystal's structure and ground state.", "r²SCAN puts the magnetic metals Cr, Fe and Co too low in energy beside many of their compounds, so one that has been made can seem unstable, most of all where that element is among its competing phases.", "r²SCAN can give a metal moments that are too large, or that the real one lacks, and can choose the wrong order."], "caution": "The crystal's structure or ground state is in some doubt; see the notes after the results.", "structure": {"cell": {"a": 5.823, "b": 3.247, "c": 13.126, "beta": 89.74}, "sites": [["Fe", "2m", 0.4979, 0, 0.7537], ["Co", "1b", 0, 0.5, 0], ["Ru", "1f", 0, 0.5, 0.5], ["Sb", "2m", 0.3083, 0, 0.9296], ["Sb", "2m", 0.3195, 0, 0.4254], ["Sb", "2n", 0.1901, 0.5, 0.1778], ["Sb", "2n", 0.1928, 0.5, 0.6815]], "relaxed_in": "r²SCAN", "starting_structure": "a calculated one, made by putting other elements into a structure from the Materials Project or the Crystallography Open Database and relaxing it with the learned potential PET-OMat"}, "values": {"sites": {"Ru": {"isomer_shift_mm_per_s": -0.55, "quadrupole_coupling_mm_per_s": 1.09, "Vzz_1e21_V_per_m2": 14.1, "asymmetry": 0.7, "Vzz_axis": "along b", "contact_hyperfine_field_T": null}}}, "ground_state": {"method": "r²SCAN", "program": "dft", "energy_above_hull_meV_per_atom": 74, "magnetic_order": "ferrimagnetic", "kind_of_order_is_decided_in_this_method": false}, "notes_on_the_results": {"notes": ["At Ru the calculation gives a contact hyperfine field of zero.", "By Löwdin's projections, Ru's d orbitals hold 7.58 electrons, and dxy + dx²−y² − (dxz + dyz)/2 − dz² is +0.21, with z along the axis of Vzz. These counts move charge from anions to cations, so they compare only between sites with like neighbours, and to about 0.03 electron. A positive imbalance makes Vzz more positive, but uneven p orbitals, which aren't counted, often outweigh it.", "The remaining notes are on the crystal's structure and ground state.", "The magnetic order is undecided, since the lowest states are too close to rank with confidence."]}, "run_times": {"this_property": ["r²SCAN single point with electric field gradients, 2 runs (24 atoms, spin-polarised): 4.4 min (405 k-points) and 5.2 min (192 k-points) on 16 vCPUs.", "r²SCAN single point (24 atoms, 192 k-points, spin-polarised): 3.4 min on 16 vCPUs (AMD EPYC).", "Together these used 3.5 vCPU-hours."]}}